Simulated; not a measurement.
{"material": "amorphous SiO₂/largely crystalline HfO₂ with an oxide layer of 75% La and 25% Lu", "family": "dipole layers between amorphous silica and largely crystalline hafnia", "design": {"dopant": "Lu", "codopant": "La", "share": 75}, "added_cations_1e14_per_cm2": {"La": 5.44, "Lu": 1.81}, "method": "Learned potentials made this structure. NEP89 quenched the two films, and PET-MAD relaxed them, and then, with every mass set to 25 u, melted the middle of the stack at 5000 K, held it at 3200 K for 4.5 ps, cooled it to 1400 K in 9 ps and then to 100 K, and relaxed it. r²SCAN at 500 eV (PAW, Γ point, dipole correction) then relaxed it for up to 12 steps, towards 0.12 eV/Å. Atoms tagged 0 stayed where the potentials put them, and those tagged 2 moved as one body. The undoped stacks' and crystalline oxides' values were calculated beforehand in the DFT code, with the same PAW files. A threshold shift is the vacuum step of a blank, which is the same stack with a layer of HfO₂, less this stack's.", "check_against_measurements": "This method missed its check: for six elements, differences between mean shifts were 0.32 V off, where 0.25 was allowed and predicting no change gives 0.44. That supports a large change's direction, and not its size. The other quantities are unchecked. No measured shift was compared for Lu.", "limits": "There is no silicon channel, gate metal or fixed charge, and the layer was put at the interface by hand. The potentials have no explicit long-range electrostatics. PET-MAD's energies favour large dipoles more than r²SCAN's do, so it probably exaggerates differences between layers. The slab's free faces can set its gap. The melt's height is fixed by an assumed volume for each oxide, which the added thickness mostly repeats.", "note": "This is one small glass. Its step scatters from glass to glass by 0.6 to 1.2 V, depending on the layer, so only the mean of many is a prediction. A state's shares are as the DFT code divides it among the atoms, and another division would give other shares.", "zero_of_the_shifts": "The blank only adds HfO₂ to HfO₂, which should shift nothing, yet its vacuum step lies 0.26 ± 0.05 V from that of the stack with no layer, for an unknown cause. So the zero of these shifts is unsure by about that much, and those from the blank were mostly more negative than the measured ones.", "threshold_shift_of_all_cells_V": {"mean": -0.518, "standard_error": 0.065, "cells": 128, "mean_from_the_stack_with_no_layer": -0.254}, "r2SCAN": {"vacuum_step_hafnia_less_silica_eV": -0.796, "slab_gap_eV": 4.337, "highest_filled_state_shares": {"O": 0.95, "Si": 0.0, "Hf": 0.04, "Lu": 0.0, "La": 0.01}, "lowest_empty_state_shares": {"O": 0.5, "Si": 0.12, "Hf": 0.07, "Lu": 0.03, "La": 0.28}, "threshold_shift_V": -0.884, "largest_force_left_eV_per_angstrom": 0.109, "dopants": {"La": {"effective_coordination_number": 5.5, "oxygen_bond_angstrom": 2.434, "share_of_its_oxygens_on_Si": 0.52, "share_of_its_oxygens_on_Hf": 0.55}, "Lu": {"effective_coordination_number": 5.6, "oxygen_bond_angstrom": 2.227, "share_of_its_oxygens_on_Si": 0.5, "share_of_its_oxygens_on_Hf": 0.67}}, "Si_O_Si_bridges": 39, "oxygens_on_one_Si": 18, "O_O_bonds": 0}, "structure_from_the_learned_potentials": {"cell_angstrom": [10.5, 10.5, 30.0], "elements": "O O Si O O Si O Si Si O O O Si O O O O O O O O O O Si O O O O O Si Si O Si Si O O O O Si O O O O Si Si O Si Si Si O O Si Si O Si O O O Si O O O Si O Si O O Si O O O Si O O Hf O O O Hf O Hf O O O O O O Hf O O Hf O O O O O Hf O Hf O Hf O Hf O Hf Hf O Hf Hf Hf O Hf O O Hf O O Hf O Hf O Hf O O O O O O O O Hf Hf O Hf O O O O Hf O Hf O O O O O Lu O La O La O O O O O La La La O La O O Lu", "tags": "10111001000001111011110001100110010111100010001010000010110100100001101012122121121112211211112112221122221222212121212211221221111211122221121211111111111111111111", "positions_angstrom": [[6.326, 6.784, 11.3], [4.267, 9.809, 9.099], [2.135, 2.17, 11.624], [10.432, 3.498, 14.674], [0.712, 1.642, 12.109], [1.011, 0.326, 7.052], [6.202, 9.382, 7.179], [10.093, 8.681, 15.72], [4.406, 6.244, 7.521], [1.91, 1.123, 5.95], [3.037, 5.492, 7.911], [6.726, 3.792, 5.491], [10.164, 8.204, 6.939], [1.071, 6.341, 10.492], [2.686, 3.535, 15.069], [3.338, 1.473, 12.595], [8.335, 2.949, 12.073], [7.624, 4.59, 7.909], [2.854, 6.876, 15.59], [7.314, 0.491, 13.567], [6.385, 3.084, 16.088], [2.621, 1.559, 10.149], [8.337, 10.475, 8.169], [10.288, 6.881, 9.481], [7.386, 8.302, 9.218], [1.905, 4.101, 9.622], [9.77, 7.428, 16.805], [5.408, 3.419, 7.773], [9.9, 5.67, 8.475], [3.495, 10.283, 12.442], [6.676, 10.442, 12.194], [10.489, 1.35, 7.757], [3.357, 1.663, 6.477], [2.206, 5.126, 10.839], [8.288, 2.269, 6.838], [2.787, 9.556, 13.641], [2.27, 3.825, 11.927], [4.486, 7.168, 13.31], [7.543, 7.782, 10.738], [9.252, 4.658, 5.987], [2.946, 2.609, 7.758], [0.332, 9.541, 6.326], [2.718, 9.758, 11.069], [2.288, 4.052, 8.087], [7.985, 3.82, 6.519], [8.599, 2.178, 9.473], [7.587, 2.504, 10.725], [4.647, 9.438, 7.558], [2.848, 0.01, 9.617], [0.233, 6.815, 6.304], [1.908, 10.267, 8.276], [6.268, 4.406, 8.762], [8.918, 1.454, 8.076], [4.84, 5.424, 6.155], [6.238, 1.918, 17.185], [10.433, 8.205, 8.553], [1.069, 5.662, 13.98], [6.548, 3.69, 10.18], [7.622, 9.087, 7.833], [9.058, 7.094, 10.619], [4.16, 0.255, 6.705], [5.475, 5.844, 8.729], [1.296, 4.358, 14.948], [4.175, 7.852, 7.311], [10.364, 5.351, 6.943], [8.543, 8.26, 6.78], [1.026, 4.237, 7.086], [4.989, 6.168, 12.106], [7.5, 9.098, 11.699], [4.233, 2.712, 5.561], [6.754, 1.121, 11.039], [5.255, 3.833, 6.176], [4.818, 4.995, 16.098], [6.707, 0.761, 24.448], [6.865, 2.438, 20.401], [6.71, 4.26, 24.458], [1.456, 0.759, 24.449], [0.393, 0.755, 20.705], [2.751, 9.501, 24.08], [7.617, 1.125, 17.371], [6.795, 6.111, 20.406], [9.477, 2.509, 22.689], [5.693, 9.531, 18.877], [5.366, 4.8, 12.914], [8.289, 5.911, 19.03], [9.148, 7.761, 24.501], [6.755, 6.007, 22.497], [4.867, 6.782, 15.306], [0.29, 4.322, 20.795], [6.752, 9.511, 22.491], [1.759, 5.971, 20.416], [5.542, 0.791, 20.783], [2.903, 7.697, 20.542], [8.11, 7.788, 20.748], [6.756, 2.517, 22.495], [5.554, 7.752, 20.775], [1.688, 2.451, 20.287], [1.504, 6.005, 22.497], [2.754, 2.505, 24.083], [6.708, 7.762, 24.45], [7.041, 9.524, 20.387], [6.004, 4.268, 20.873], [8.003, 9.507, 24.075], [4.224, 9.503, 22.689], [0.09, 0.759, 22.975], [8.004, 2.507, 24.079], [1.149, 5.038, 16.513], [8.004, 6.008, 24.082], [2.752, 6.003, 24.084], [0.089, 7.758, 22.976], [3.897, 7.755, 24.507], [1.455, 7.009, 17.074], [3.902, 4.253, 24.509], [5.686, 2.511, 18.645], [5.338, 7.755, 22.979], [2.891, 0.71, 20.638], [4.226, 6.005, 22.696], [4.236, 0.655, 19.092], [1.456, 7.755, 24.452], [0.093, 4.258, 22.979], [9.272, 10.015, 15.959], [4.392, 7.82, 18.971], [9.148, 0.755, 24.5], [9.475, 9.509, 22.684], [2.927, 2.073, 18.564], [3.896, 0.75, 24.502], [1.506, 2.515, 22.496], [0.429, 6.139, 18.812], [0.467, 2.746, 18.618], [8.23, 9.148, 18.618], [9.763, 4.354, 18.627], [5.343, 4.257, 22.983], [5.611, 6.077, 18.752], [1.74, 9.458, 20.354], [3.138, 9.486, 18.746], [4.229, 2.508, 22.696], [1.502, 9.506, 22.493], [9.152, 4.256, 24.503], [5.338, 0.755, 22.977], [8.318, 3.232, 19.342], [9.506, 7.688, 19.26], [1.459, 4.258, 24.457], [0.32, 7.723, 20.88], [9.476, 6.008, 22.693], [5.094, 0.813, 16.859], [5.099, 10.057, 12.352], [1.817, 7.764, 13.968], [1.219, 8.729, 15.921], [4.753, 3.112, 14.182], [0.453, 9.124, 18.775], [9.145, 5.719, 14.8], [8.874, 4.577, 16.816], [2.776, 4.279, 20.052], [6.986, 6.489, 15.542], [10.007, 7.95, 14.256], [5.011, 8.023, 16.844], [9.48, 1.648, 13.546], [6.872, 9.482, 16.67], [9.627, 0.722, 18.551], [3.628, 5.902, 11.14], [3.289, 4.108, 17.681], [2.904, 6.478, 18.343], [8.071, 0.732, 20.366], [6.818, 5.076, 17.17]]}, "structure_after_r2SCAN": {"cell_angstrom": [10.5, 10.5, 30.0], "elements": "O O Si O O Si O Si Si O O O Si O O O O O O O O O O Si O O O O O Si Si O Si Si O O O O Si O O O O Si Si O Si Si Si O O Si Si O Si O O O Si O O O Si O Si O O Si O O O Si O O Hf O O O Hf O Hf O O O O O O Hf O O Hf O O O O O Hf O Hf O Hf O Hf O Hf Hf O Hf Hf Hf O Hf O O Hf O O Hf O Hf O Hf O O O O O O O O Hf Hf O Hf O O O O Hf O Hf O O O O O Lu O La O La O O O O O La La La O La O O Lu", "tags": "10111001000001111011110001100110010111100010001010000010110100100001101012122121121112211211112112221122221222212121212211221221111211122221121211111111111111111111", "positions_angstrom": [[6.346, 6.807, 11.135], [4.267, 9.809, 9.099], [2.177, 2.16, 11.562], [10.572, 3.626, 14.266], [0.78, 1.601, 12.062], [1.011, 0.326, 7.052], [6.202, 9.382, 7.179], [10.223, 8.857, 15.009], [4.406, 6.244, 7.521], [1.91, 1.123, 5.95], [3.037, 5.492, 7.911], [6.726, 3.792, 5.491], [10.164, 8.204, 6.939], [1.072, 6.371, 10.474], [2.791, 3.726, 14.714], [3.447, 1.507, 12.46], [8.339, 3.09, 12.047], [7.624, 4.59, 7.909], [2.944, 6.943, 15.043], [7.213, 0.402, 13.562], [6.781, 3.436, 15.429], [2.646, 1.547, 10.087], [8.337, 10.475, 8.169], [10.288, 6.881, 9.481], [7.386, 8.302, 9.218], [1.771, 4.097, 9.578], [9.84, 7.705, 16.145], [5.408, 3.419, 7.773], [9.9, 5.67, 8.475], [3.626, 10.339, 12.35], [6.733, 10.432, 12.108], [10.489, 1.35, 7.757], [3.357, 1.663, 6.477], [2.167, 5.104, 10.783], [8.288, 2.269, 6.838], [3.113, 9.652, 13.644], [2.336, 3.801, 11.834], [4.301, 7.391, 12.774], [7.578, 7.794, 10.708], [9.252, 4.658, 5.987], [2.946, 2.609, 7.758], [0.332, 9.541, 6.326], [2.692, 9.748, 11.075], [2.288, 4.052, 8.087], [7.985, 3.82, 6.519], [8.599, 2.178, 9.473], [7.628, 2.564, 10.72], [4.647, 9.438, 7.558], [2.845, -0.006, 9.608], [0.233, 6.815, 6.304], [1.908, 10.267, 8.276], [6.268, 4.406, 8.762], [8.918, 1.454, 8.076], [4.84, 5.424, 6.155], [6.488, 2.221, 16.442], [10.433, 8.205, 8.553], [1.207, 5.751, 13.438], [6.536, 3.696, 10.177], [7.622, 9.087, 7.833], [9.067, 7.064, 10.619], [4.16, 0.255, 6.705], [5.475, 5.844, 8.729], [1.399, 4.525, 14.521], [4.175, 7.852, 7.311], [10.364, 5.351, 6.943], [8.543, 8.26, 6.78], [1.026, 4.237, 7.086], [4.931, 6.249, 11.798], [7.588, 9.088, 11.685], [4.233, 2.712, 5.561], [6.871, 1.156, 11.039], [5.255, 3.833, 6.176], [5.021, 5.185, 15.624], [6.86, 1.092, 23.728], [7.047, 2.764, 19.669], [6.864, 4.591, 23.738], [1.609, 1.09, 23.729], [0.542, 1.068, 19.993], [2.905, 9.832, 23.36], [7.811, 1.334, 16.582], [6.929, 6.455, 19.7], [9.631, 2.84, 21.969], [5.806, 9.909, 18.106], [5.345, 5.069, 12.808], [8.429, 6.194, 18.356], [9.302, 8.092, 23.781], [6.909, 6.338, 21.776], [4.952, 6.921, 14.716], [0.42, 4.622, 20.078], [6.905, 9.842, 21.771], [1.904, 6.332, 19.728], [5.703, 1.128, 20.077], [3.056, 8.059, 19.891], [8.24, 8.125, 20.048], [6.91, 2.848, 21.774], [5.701, 8.128, 20.051], [1.814, 2.785, 19.603], [1.657, 6.336, 21.776], [2.907, 2.836, 23.362], [6.861, 8.093, 23.73], [7.163, 9.854, 19.637], [6.179, 4.587, 20.131], [8.157, 9.838, 23.355], [4.377, 9.834, 21.969], [0.243, 1.09, 22.255], [8.158, 2.838, 23.359], [1.209, 5.255, 16.039], [8.158, 6.339, 23.362], [2.906, 6.334, 23.364], [0.242, 8.089, 22.256], [4.051, 8.086, 23.787], [1.539, 7.278, 16.466], [4.055, 4.584, 23.788], [5.876, 2.709, 17.913], [5.492, 8.086, 22.259], [3.048, 1.028, 19.975], [4.38, 6.336, 21.976], [4.357, 0.995, 18.442], [1.609, 8.086, 23.732], [0.246, 4.589, 22.259], [9.491, 10.263, 15.169], [4.523, 8.172, 18.271], [9.302, 1.086, 23.78], [9.629, 9.84, 21.963], [3.086, 2.421, 17.924], [4.05, 1.081, 23.782], [1.66, 2.846, 21.775], [0.528, 6.458, 18.164], [0.611, 3.025, 17.922], [8.341, 9.449, 17.894], [9.957, 4.661, 17.86], [5.496, 4.588, 22.263], [5.734, 6.426, 18.078], [1.877, 9.775, 19.646], [3.263, 9.832, 18.052], [4.382, 2.838, 21.975], [1.656, 9.837, 21.773], [9.305, 4.587, 23.782], [5.491, 1.086, 22.257], [8.438, 3.523, 18.484], [9.61, 8.003, 18.557], [1.613, 4.588, 23.737], [0.46, 8.056, 20.172], [9.63, 6.339, 21.972], [5.274, 1.298, 15.882], [5.17, 10.053, 12.024], [2.027, 7.878, 13.341], [1.331, 8.894, 15.246], [4.856, 3.15, 13.913], [0.596, 9.405, 18.057], [9.203, 5.905, 14.007], [9.046, 4.959, 16.084], [2.912, 4.611, 19.471], [7.081, 6.814, 14.888], [10.143, 8.095, 13.563], [5.075, 8.274, 16.158], [9.527, 1.717, 13.52], [6.952, 9.741, 15.833], [9.776, 1.009, 17.867], [3.635, 5.828, 10.842], [3.457, 4.484, 17.129], [2.988, 6.821, 17.766], [8.22, 1.051, 19.641], [7.029, 5.398, 16.554]]}, "run_times": ["melt and quench of 2 cells with the learned potential PET-MAD, 64 runs (164 atoms): 2,238 to 6,788 s each on 4 vCPUs (AMD EPYC, Intel Xeon).", "r²SCAN relaxation, 128 runs (164 atoms): 142 to 1,430 s each on 16 vCPUs (AMD EPYC, Intel Xeon).", "HSE06 single point, 4 runs (164 atoms): 454 to 847 s each on 16 vCPUs (AMD EPYC, Intel Xeon)."]}